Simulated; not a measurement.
{"formula": "KNaTl2Br8", "space_group": "I-4", "property": "band gap", "method": {"name": "HSE06, without phonons or spin–orbit coupling, but for the values that name the coupling", "program": "dft", "known_error": "In our tests on 150 semiconductors to which it gave 1 to 4 eV, HSE06 missed the measured gap by 0.3 eV on average, and was up to about 1 eV too narrow in ionic ones."}, "notes": ["The change that spin–orbit coupling makes to the gap is from HSE06 made self-consistent with it.", "In our tests on 16 gaps under 4 eV, HSE06 with the coupling was 0.2 eV narrower than measured on average, and it can be 1 eV narrower in an ionic crystal."], "values": {"band_gap_eV": 2.52, "gap_type": "direct", "valence_top_at": "Γ", "conduction_bottom_at": "Γ", "least_direct_gap_eV": 2.52, "band_gap_with_spin_orbit_eV": 2.41, "least_direct_gap_with_spin_orbit_eV": 2.41}, "structure": {"cell": {"a": 7.05, "c": 15.859}, "sites": [["K", "2a", 0, 0, 0], ["Na", "2c", 0, 0.5, 0.25], ["Tl", "2b", 0, 0, 0.5], ["Tl", "2d", 0, 0.5, 0.75], ["Br", "8g", 0.1728, 0.2555, 0.4095], ["Br", "8g", 0.1825, 0.7634, 0.833]], "relaxed_in": "r²SCAN+rVV10", "starting_structure": "a calculated one from the Alexandria database"}, "ground_state": {"method": "r²SCAN+rVV10", "program": "dft", "energy_above_hull_meV_per_atom": 16, "band_gap_eV": 1.8, "band_gap_with_spin_orbit_eV": 1.72, "magnetic_order": "none"}, "run_times": {"this_property": ["HSE06 single point with band energies (12 atoms, 32 k-points, bands at 3 k-points): 21 s on 16 vCPUs (Intel Xeon).", "HSE06 single point (12 atoms, 16 k-points): 15 s on 16 vCPUs (Intel Xeon).", "HSE06+SOC single point (12 atoms, 16 k-points): 89 s on 16 vCPUs (Intel Xeon).", "Together these used 33 vCPU-minutes."]}}